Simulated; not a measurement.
{"formula": "La8Ir3PTe3", "space_group": "R-3m", "property": "electric field gradients and quadrupole couplings", "method": {"name": "r²SCAN+rVV10", "program": "our DFT code", "known_error": "In our tests on 74 crystals, 83 quadrupole couplings of various elements lay typically 10% from the measured ones, and within 25% four times in five, though small ones can be far off."}, "notes": ["The gradients are for atoms at rest. Vzz is the tensor's principal value of largest size. A coupling is the size of eQVzz/h, for the isotope's tabulated quadrupole moment Q (Stone, IAEA, INDC(NDS)-0833, 2021). A site's number counts its element's sites in the structure's order. The gradients are calculated with harder PAW data than usual, which can change the gradients at elements other than Ir by about a tenth.", "Spin–orbit coupling is left out, which can move the gradients at and beside Ir and Te. In our tests it moved some heavy elements' by next to nothing, and Bi's in Bi₂Se₃ by over half.", "The gradient at Ir is less sure than the known error says. In our repeats of gradients over 0.3 × 10²¹ V/m² that passed our other checks, our DFT code's and VASP's sizes differed by over a quarter at 17 of 48 sites of Ni and 12 of 44 of Ir, against 4% of all others."], "caution": "Some of these results are doubtful; see the notes after them.", "structure": {"cell": {"a": 8.573, "c": 22.432}, "sites": [["La", "6c", 0, 0, 0.2372], ["La", "18h", 0.1629, 0.8371, 0.0969], ["Ir", "9d", 0.5, 0, 0.5], ["P", "3b", 0, 0, 0.5], ["Te", "9e", 0.5, 0, 0]], "relaxed_in": "r²SCAN+rVV10", "starting_structure": "a calculated one from the Alexandria database"}, "values": {"sites": {"La1": {"Vzz_1e21_V_per_m2": -4.67, "asymmetry": 0.0, "isotope": "139La", "quadrupole_coupling_size_MHz": 23.2, "highest_NQR_line_MHz": 4.98}, "La2": {"Vzz_1e21_V_per_m2": -4.55, "asymmetry": 0.47, "isotope": "139La", "quadrupole_coupling_size_MHz": 22.7, "highest_NQR_line_MHz": 4.75}, "P": {"Vzz_1e21_V_per_m2": -0.17, "asymmetry": 0.0}, "Te": {"Vzz_1e21_V_per_m2": -6.83, "asymmetry": 0.08}}}, "ground_state": {"method": "r²SCAN+rVV10", "program": "our DFT code", "energy_above_hull_meV_per_atom": 94, "magnetic_order": "none"}, "notes_on_the_results": {"notes": ["At Ir, a coarser mesh of k-points changes the gradient by 10%.", "By Löwdin's projections, Ir's d orbitals hold 8.17 electrons, and dxy + dx²−y² − (dxz + dyz)/2 − dz² is −0.08, with z along the axis of Vzz. These counts move charge from anions to cations, so they compare only between sites with like neighbours, and to about 0.03 electron. A positive imbalance makes Vzz more positive, but uneven p orbitals, which aren't counted, often outweigh it.", "At La1, La2, P and Te, a coarser mesh of k-points may change the gradient by up to a quarter, or by 0.04 × 10²¹ V/m² where it is small.", "The remaining notes are on the crystal's structure and ground state.", "No moments are counted, by the atomic spheres and the net moment, but the run that gives the ground state's energy is spin-polarised, which the real crystal may not be. Its spin density's absolute value adds up to 0.10 μB per atom. Other results here may be for a state without spin."]}, "run_times": {"this_property": ["Our DFT code, r²SCAN+rVV10 single point with electric field gradients, 2 runs (15 atoms, 800 eV cutoff): 76 s (432 k-points) and 88 s (6×6×6 k-mesh) on 16 vCPUs (Intel Xeon).", "Our DFT code, r²SCAN+rVV10 single point, 2 runs (15 atoms, 6×6×6 k-mesh, spin-polarised): 2.1 to 4.8 min each on 16 vCPUs (Intel Xeon).", "Together these used 2.6 vCPU-hours."]}}